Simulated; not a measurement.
{"formula": "La3YTi4O14", "space_group": "R-3m", "property": "surface energy and band edges", "of": {"face": "(1 0 -1 4)", "terminations": ["4 O, with LaYTi2 at 0.38 Å beneath it as cut", "La2Ti2O6, with 4 O at 1.45 Å beneath it as cut"]}, "method": {"name": "r²SCAN on a slab", "program": "dft"}, "notes": ["The cut breaks 7.9 La–O (2.28 to 2.60 Å), 7.9 Ti–O (1.98 Å) and 2.6 Y–O (2.13 to 2.56 Å) bonds per nm², for the two new faces together.", "The slab's two sides differ, so its energy and stress are their means, and any pair of numbers is in the order of the terminations.", "The slab is bare and stoichiometric. A learned potential (PET-OMat) chose its cut.", "The remaining notes are on the crystal's structure and ground state.", "In a wide-gap oxide of Ti, V, Nb, Ta, Mo or W, the gap in r²SCAN is typically 0 to 15% below the measured edge of absorption, by our tests."], "caution": "Some of these results are doubtful; see the notes after them.", "structure": {"cell": {"a": 7.314, "c": 17.926}, "sites": [["La", "9d", 0.5, 0, 0.5], ["Y", "3a", 0, 0, 0], ["Ti", "3b", 0, 0, 0.5], ["Ti", "9e", 0.5, 0, 0], ["O", "6c", 0, 0, 0.1188], ["O", "18h", 0.1321, 0.8679, 0.441], ["O", "18h", 0.134, 0.866, 0.6902]], "relaxed_in": "r²SCAN", "starting_structure": "a calculated one from the Materials Project", "slab": {"atoms": 110, "thickness_A": 18.3, "surface_cell": {"a": 7.31, "b": 10.35, "gamma": 90.0}}}, "values": {"mean_surface_energy_J_per_m2": null, "ionisation_energy_eV": null, "electron_affinity_eV": null}, "ground_state": {"method": "r²SCAN", "program": "dft", "energy_above_hull_meV_per_atom": 50, "magnetic_order": "none"}, "notes_on_the_results": {"notes": ["As cut, the slab has an electric field inside, from a polar cut or from charge that passes between its sides, and it wasn't relaxed. Another termination of this face needn't have one. Such a field tilts a slab's levels, and makes its energy depend on its thickness. So its figures are unreliable, and none is given as a value."], "on_the_method": {"known_error": "None applies, since it gives no value."}}, "run_times": {"this_property": ["The learned potential PET-OMat, first guess at the structure, which DFT may not use (22 atoms): 15 s on 4 vCPUs (AMD EPYC).", "The learned potential PET-OMat, screening and relaxations of candidate slabs, 6 runs (at most 128 atoms): from 93 s (1 face) to 6.6 min (12 faces) on 16 vCPUs, summing to 18 min.", "r²SCAN single point, 21 runs: from 16 s (22 atoms, 66 k-points) to 5.2 min (110 atoms, 48 k-points, cell with vacuum) on 16 vCPUs, summing to 37 min.", "r²SCAN single point, 4 runs (176 atoms, 32 k-points, cell with vacuum): 7.5 to 8.2 min each on 32 vCPUs (AMD EPYC), summing to 31 min.", "r²SCAN single point, 5 runs (22 atoms): from 11 s (45 k-points) to 26 s (99 k-points) on 4 vCPUs (Intel Xeon), summing to 82 s.", "r²SCAN relaxation in a fixed cell, 2 runs (6 k-points, cell with vacuum): 45 s (66 atoms, 7 steps) and 2.2 min (110 atoms, 14 steps) on 16 vCPUs (AMD EPYC).", "r²SCAN single point with band energies (110 atoms, 6 k-points, bands at 17 k-points, cell with vacuum): 1.8 min on 16 vCPUs (AMD EPYC).", "r²SCAN single point with band energies (22 atoms, 3×3×3 k-mesh, bands at 1 k-point): 5 s on 4 vCPUs (Intel Xeon).", "HSE06 single point with band energies (22 atoms, 3×3×3 k-mesh, bands at 5 k-points): 31 s on 16 vCPUs (AMD EPYC).", "Together these used 33 vCPU-hours.", "These runs were for 9 cuts of its faces together."]}}